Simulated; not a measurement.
{"formula": "Cs2CaCdAs2", "space_group": "P-4m2", "property": "spin–orbit splittings at the band edges", "method": {"name": "r²SCAN with spin–orbit coupling", "program": "dft", "known_error": "In our tests on 11 semiconductors with no atom heavier than tellurium, r²SCAN's split-off energies were typically 5% under the measured ones (in Carrier and Wei, arXiv:cond-mat/0403409), while its gaps are usually too narrow, and its spin splittings have had only one test against measurement (Sakano et al., arXiv:1205.3005)."}, "notes": ["The bands, and so the gap, were made self-consistent with spin–orbit coupling, with no atom moved.", "The remaining notes are on the crystal's structure and ground state.", "The gap in r²SCAN+rVV10 is typically 20 to 30% too narrow, by our tests."], "structure": {"cell": {"a": 4.827, "c": 8.479}, "sites": [["Cs", "2g", 0, 0.5, 0.3628], ["Ca", "1a", 0, 0, 0], ["Cd", "1b", 0.5, 0.5, 0], ["As", "2g", 0, 0.5, 0.815]], "relaxed_in": "r²SCAN+rVV10", "starting_structure": "a calculated one from the Open Quantum Materials Database"}, "values": {"r²SCAN_gap_without_the_coupling_eV": 1.21, "r²SCAN_gap_with_the_coupling_eV": 1.12, "valence_top_at": "Z", "conduction_bottom_at": "Γ", "valence_spin_splitting_meV": 0, "valence_spin_splitting_coefficient_α_eV_Å": "under 0.05", "conduction_spin_splitting_meV": 0, "conduction_spin_splitting_coefficient_α_eV_Å": 0.06}, "ground_state": {"method": "r²SCAN+rVV10", "program": "dft", "energy_above_hull_meV_per_atom": 0, "magnetic_order": "none"}, "notes_on_the_results": {"notes": ["Without the coupling, neither edge is a threefold level that lies clear of the other bands, so no split-off energy is given.", "Spins at the valence edge: the band's two branches lie within 1 meV of each other. Near Z they have no splitting that is linear in k, or one with a coefficient under 0.05 eV Å. The fit gives about 0.021, which is too small to be resolved here.", "Spins at the conduction edge: the band's two branches lie within 1 meV of each other. Near Γ they part by 2αk, with a linear coefficient α of 0.06 eV Å across [0 0 1] and next to nothing along it. The spins turn the opposite way to k as k goes round the point, in Dresselhaus's pattern. Their component along any one axis makes up at most 50% of their squared length, with each direction of k weighted by its splitting squared. Rashba's pattern makes up 0% of the spins' squared length, with the same weights."]}, "run_times": {"this_property": ["r²SCAN single point, 2 runs (6 atoms): 8 s (75 k-points) and 10 s (192 k-points) on 4 vCPUs.", "r²SCAN single point with band energies, 3 runs (6 atoms, 75 k-points): from 8 s (bands at 12 k-points) to 16 s (bands at 59 k-points) on 4 vCPUs, summing to 36 s.", "r²SCAN+SOC single point with band energies (6 atoms, 75 k-points, with a search for the band edges over many further k-points): 17 s on 16 vCPUs (Intel Xeon).", "Together these used 8.1 vCPU-minutes."]}}